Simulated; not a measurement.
{"formula": "Ca2MgAu4Si3", "space_group": "P-4m2", "property": "plasma frequency and Fermi velocity", "method": {"name": "r²SCAN", "program": "The DFT code and BoltzTraP2 26.3.1", "known_error": "In our tests on 28 metals, its plasma frequencies missed the measured ones by 13% in the median and were mostly too high, most of all in the magnets Fe and FeSn, at 1.7 and 2.6 times the measured."}, "notes": ["BoltzTraP2 interpolated the bands from 252 irreducible k-points. The sums over the Fermi surface are at 300 K, without spin–orbit coupling. The plasma frequency is Drude's, unscreened. All electrons are taken to have one mean free path λ, which isn't calculated. Correlations that make electrons heavier are left out."], "structure": {"cell": {"a": 4.284, "c": 10.64}, "sites": [["Ca", "2g", 0, 0.5, 0.262], ["Mg", "1a", 0, 0, 0], ["Au", "1c", 0.5, 0.5, 0.5], ["Au", "1d", 0, 0, 0.5], ["Au", "2g", 0, 0.5, 0.8577], ["Si", "1b", 0.5, 0.5, 0], ["Si", "2g", 0, 0.5, 0.6314]], "relaxed_in": "r²SCAN", "starting_structure": "a calculated one from the Alexandria database"}, "values": {"plasma_frequency_eV": 5.18, "rms_fermi_velocity_1e5_m_per_s": 7.17, "resistivity_times_mean_free_path_1e-16_ohm_m2": 14.1, "lowest_plasma_frequency_eV": 5.03, "highest_plasma_frequency_eV": 5.46, "resistivity_times_mean_free_path_along_best_axis_1e-16_ohm_m2": 14.0, "resistivity_times_mean_free_path_along_worst_axis_1e-16_ohm_m2": 14.4}, "ground_state": {"method": "r²SCAN", "program": "dft", "energy_above_hull_meV_per_atom": 40, "magnetic_order": "none"}, "notes_on_the_results": {"notes": ["The plasma frequency is 5.03 eV in the ab plane and 5.46 along c, with a root mean square of 5.18. On their own k-mesh, these sums have 0.39 states per eV and atom at the Fermi level.", "The resistivity times λ is 14.0 × 10⁻¹⁶ Ω m² in the ab plane and 14.4 along c, with a harmonic mean of 14.1."]}, "run_times": {"this_property": ["r²SCAN single point with band energies (10 atoms, 256 k-points, bands at 50 k-points): 23 s on 4 vCPUs (AMD EPYC).", "r²SCAN single point with band energies, 4 runs (10 atoms, 256 k-points): from 12 s (bands at 115 k-points) to 38 s (bands at 320 k-points) on 16 vCPUs (AMD EPYC), summing to 91 s.", "BoltzTraP2, band interpolation and Boltzmann transport, 3 runs (10 atoms, 6 bands): from 7 s (50 irreducible k-points) to 8 s (115 irreducible k-points) on 4 vCPUs (Intel Xeon), summing to 22 s.", "Together these used 27 vCPU-minutes."]}}